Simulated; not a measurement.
{"formula": "Y2Ag2Zn3", "space_group": "C2/m", "property": "electric field gradients and quadrupole couplings", "method": {"name": "r²SCAN", "program": "dft", "known_error": "In our tests on 74 crystals, 83 quadrupole couplings of various elements lay typically 10% from the measured ones, and within 25% four times in five, though small ones can be far off."}, "notes": ["The gradients are for atoms at rest. Vzz is the tensor's principal value of largest size. A coupling is the size of eQVzz/h, for the isotope's tabulated quadrupole moment Q (Stone, IAEA, INDC(NDS)-0833, 2021). A site's number counts its element's sites in the structure's order."], "caution": "Some of these results are doubtful; see the notes after them.", "structure": {"cell": {"a": 9.928, "b": 4.545, "c": 6.588, "beta": 111.38}, "sites": [["Y", "4i", 0.3496, 0, 0.2377], ["Ag", "4i", 0.3532, 0, 0.7677], ["Zn", "2a", 0, 0, 0], ["Zn", "4i", 0.0942, 0, 0.4167]], "relaxed_in": "r²SCAN", "starting_structure": "a calculated one from the Alexandria database"}, "values": {"sites": {"Y": {"Vzz_1e21_V_per_m2": 2.07, "asymmetry": 0.02}, "Ag": {"Vzz_1e21_V_per_m2": 7.28, "asymmetry": 0.66}, "Zn1": {"Vzz_1e21_V_per_m2": 4.07, "asymmetry": 0.47, "Vzz_axis": "at 63° to its shortest bond (to Zn)", "isotope": "67Zn", "quadrupole_coupling_size_MHz": 12.0, "highest_NQR_line_MHz": 3.46}, "Zn2": {"Vzz_1e21_V_per_m2": 3.42, "asymmetry": 0.01, "Vzz_axis": "at 58° to its shortest bond (to Zn)", "isotope": "67Zn", "quadrupole_coupling_size_MHz": 10.1, "highest_NQR_line_MHz": 3.02}}}, "ground_state": {"method": "r²SCAN", "program": "dft", "energy_above_hull_meV_per_atom": 58, "magnetic_order": "none"}, "notes_on_the_results": {"notes": ["At Y and Ag, a coarser mesh of k-points may change the gradient by up to a quarter, or by 0.04 × 10²¹ V/m² where it is small."]}, "run_times": {"this_property": ["r²SCAN single point with electric field gradients, 2 runs (7 atoms): 17 s (1,470 k-points) and 30 s (3,159 k-points) on 16 vCPUs (AMD EPYC)."]}}